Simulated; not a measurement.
{"film": "amorphous In–Ga–Zn oxide (In:Ga:Zn = 4:2:3)", "defect": "one added O", "series": "Added O atoms in amorphous In–Ga–Zn oxide (In:Ga:Zn = 4:2:3), from site to site", "method": "Plane-wave PAW DFT in our DFT code, at the one k-point (¼, ¼, ¼) and at the film's own fixed lattice. r²SCAN found the structures, with the middle of a smooth cutoff at 330 eV in the searches and then at 540 eV. HSE06, DD-PBE0 and HISS are single points at those structures, at 510 eV. DD-PBE0 has 1/ε∞ = 0.267 of exact exchange, by the film's calculated ε∞, and HISS is a double range-separated hybrid. An even number of electrons was relaxed without spin, and then tested for a lower magnetic state in r²SCAN, but in the hybrids only at a peroxide's saddles with a narrow gap. \"HSE06, relaxed\" is no single point, but has each structure converged again in HSE06. At each charge DFT relaxed starting structures about the site. Where a first round of those gave a form of the wanted sort, with an even number of electrons, a learned potential proposed more. The lowest form of that sort was taken, which needn't be the lowest in the cell. Where hops were searched, it then settled, step by step, into any lower minimum that it reaches with its charge kept, either over less than 0.2 eV or, if that minimum is no hop away, by a way no higher than its lowest hop. The film wasn't annealed about it. At −2 the added O is an oxide ion like the rest, and is taken to be the one that is left over when all O are matched to the perfect film's sites by the least movement. At 0 two O are bonded, as a peroxide. The first starts lay within about 3.5 Å of the chosen O, and were followed wherever they relaxed to. The charge −1, which has one hole within 4.2 Å of the added O, was searched from their forms. A single hole counts as trapped if two atoms have at least 0.45 of its spin in r²SCAN, by Hirshfeld's moments. r²SCAN tends to spread a hole, and to distort the film too little about it. It may find none where a hybrid would, and the hybrids' single points may bind one too weakly. That, or a missed form, would make the correlation energy U too low. So a hole was also relaxed in HSE06 directly, with the metals pushed back from one O near the defect, and the spin set there. It began from r²SCAN's lowest minimum, or from the form with no hole, and r²SCAN's starts may include its result. In \"HSE06, relaxed\", levels and comparisons between sites take the lower of the two forms, unless that hole went over 4.2 Å away. Where it's over 0.1 eV the lower, those comparisons leave out the other methods' values that involve this charge, as a film's means always do. They leave out those values in every method where HSE06's hole didn't stay at the defect, and r²SCAN's lies over 0.2 eV above one that spread or went elsewhere. A formation energy has the Fermi level at the same method's conduction edge, counts O from ½O₂ at rest, and has Kumagai and Oba's correction for a charge's images. A level (q/q′) is the Fermi level at which those charges' lowest forms tie. Unless they say otherwise, levels are counted from the same method's conduction edge in the perfect cell, with its atoms at rest, so a positive one is in the band. The valence edge is that cell's highest filled level, and a level under it means that the holes would rather be in the band. Two charges' forms may lie at different places, and what is calculated from both then includes the energy of that move. The edges are from a 2×2×2 mesh through Γ. Electrons that spread over more than a quarter of the atoms are the band's, and give no value. Atoms' charges and spins, lengths and harmonic wavenumbers are r²SCAN's, the last with all but the defect's own atoms held. A free energy adds the ideal gases, those atoms' modes and an O₂'s spin states, less the chosen O's three modes for each O of the film that those atoms include or replace, and no other change in the film's vibrations or edges. To see whether the glass itself had relaxed, each of r²SCAN's forms was undone and relaxed, which can miss a gain. A form one hop away wasn't, and may include one. It's the end of a hop that was recorded, and others may end lower. In, Ga and Zn count as bonded to O, F or N within 2.65, 2.35 and 2.5 Å, and to Cl within 0.35 more. Two anions are bonded within 2.1 Å, or 2.3 with Cl. A metal's count of O leaves out an added O₂. Its bond to O is broken or made if it passes that length by 0.15 Å on both sides. Coordinates are in Å from the middle of the defect's anions, or from the O that has most of a lone hole, as are a form's distances to the chosen site and to other forms. The film's change leaves out any atom that is added or taken out, with its bonds.", "film's_making": "The film is modelled by 6 cubic, periodic and stoichiometric cells of 168 atoms, with no surface and no hydrogen of their own. A learned potential cooled each from a melt, at 10 K/ps from 1,900 to 700 K, at no pressure. 2 more of this film's cells were dropped for beginning to crystallise. r²SCAN relaxed the cells to zero pressure, though a cube keeps a shear stress of about 1 GPa, and aged them: it put a vacancy (neutral, and +2) or a proton at each O, or a hydride beside each metal atom, relaxed, undid that and relaxed again, and kept any form that was over 0.04 eV lower with no O–O or metal–metal bond. A wider search can still find lower ones. A sputtered or ALD film isn't made so, and its structure may differ.", "known_errors": "At 30 sites of ten such defects in three compositions, r²SCAN's search was repeated with up to twice the starts and other random shakes. Of their 55 forms, 51 kept their energy within 0.05 eV. The other four differed by 0.3 to 0.5 eV (20 to 35% of r²SCAN's mean gap), two each way, so a search can miss a lower form. In cells four times as large, relaxed again in r²SCAN at the lower cutoff and with no new search, 55 formation energies moved by 0.13 eV, and 39 levels by 0.12 (root mean squares; both about 9% of that gap). Those of charged added O, of two holes and of two trapped electrons moved by up to 0.5. At the same structures, 16 r²SCAN levels differed in VASP by 0.04 eV, and 47 formation energies by 0.08 (root mean squares; 3 and 6% of that gap). From each method's conduction edge, 27 two-electron levels of added O, and of N, F or Cl in an O's place, lay on average 0.60 eV higher in r²SCAN than in the RPA with G₀W₀'s edge, and 0.42 higher in HSE06 (20 and 14% of G₀W₀'s gap). DD-PBE0's and HISS's differed from the RPA's by 2 and 4% of it (root mean squares).", "lab_check": "No energy or level of this defect in an amorphous film was compared with a measurement, so those and their trends with composition are unchecked. We found no sound measured energy of a peroxide of In, Ga or Zn. In crystals, the enthalpies of making Li₂O₂, SrO₂ and BaO₂ from their metals' oxides and O₂ were compared with measured ones, at 298 K and with r²SCAN's harmonic modes. HSE06's were too high by 0.29 eV for each added O (a root mean square; 49% of their size), which misses our bar of 0.2 eV, DD-PBE0's by 49%, HISS's by 41% and r²SCAN's by 27%. HSE06's changes between metals were off by 17% of the measured changes, within our bar of 50%. HSE06's gap of amorphous InGaZnO₄ is 21% under measured ones, and DD-PBE0's and HISS's are 8 to 9% over.", "cell": {"atoms": "In32 Ga16 Zn24 O96", "side_Å": 12.91, "film's_density_g/cm³": 6.04}, "site": "cell 5, site 96, an O that was chosen at random, apart from its cell's others", "cell's_gap_eV": {"r²SCAN": 1.12, "HSE06": 2.2, "DD-PBE0": 3.06, "HISS": 3.15, "HSE06, relaxed": 2.27}, "calculated_static_permittivity_in_the_correction": 13.1, "charges": [{"charge": "0", "starting_structures": "51", "it_is": "a peroxide ion", "bonds": ["O–O at 1.474 Å"], "its_anions": [{"atom": "O", "its_metals_(and_how_many_O_each_has)": "Ga at 1.89 Å (4 O), Zn at 2.09 Å (5 O)", "Bader_charge_e": -0.7}, {"atom": "O", "its_metals_(and_how_many_O_each_has)": "Ga at 2.05 Å (5 O), Zn at 2.25 Å (4 O), In at 2.40 Å (7 O)", "Bader_charge_e": -0.71}], "from_the_chosen_site_Å": 3.14, "film's_change": {"furthest_move": "In by 0.60 Å", "move_over_0.5_Å": "1 In, 1 Zn and 1 O", "bonds_broken": "2 In–O, 1 Ga–O and 1 Zn–O", "bonds_made": "1 In–O and 2 Ga–O"}, "atoms_within_3.5_Å_xyz": "O -0.54 0.49 0.12; O 0.54 -0.49 -0.12; Ga -0.12 2.25 -0.41; Ga 0.52 -0.65 -2.16; Zn -2.42 -0.19 -0.51; In -0.19 -2.70 0.44; Zn 2.51 -0.73 0.93; O 1.34 1.05 -2.20; O -1.30 -0.40 -2.54; O 0.56 1.61 2.46; O -2.07 -2.14 -0.29; O 0.31 -2.48 -1.89; O 1.64 2.80 0.04; O -1.49 2.84 0.69; O 0.00 -2.04 2.63; O 1.95 -2.60 0.74", "its_own_atoms'_wavenumbers_cm⁻¹": [883, 534, 393, 368, 302, 261], "formation_energy_eV": {"r²SCAN": 0.62, "HSE06": 0.84, "DD-PBE0": 0.84, "HISS": 0.82, "HSE06, relaxed": 0.82}, "to_add_for_a_free_energy_eV": {"against": "0.2 bar of O₂"}}, {"charge": "−1", "starting_structures": "9, of which 1 trapped their charge on other atoms", "its_anions": [{"atom": "O", "its_metals_(and_how_many_O_each_has)": "Ga at 1.84 Å (5 O), Zn at 1.95 Å (4 O), In at 2.15 Å (5 O)", "Bader_charge_e": -1.1, "spin": 0.3}], "atoms_with_at_least_0.1_of_the_hole's_spin": [{"atom": "O", "its_metals_(and_how_many_O_each_has)": "Zn at 1.91 Å (5 O), Ga at 1.93 Å (5 O), Zn at 2.02 Å (5 O)", "Bader_charge_e": -1.1, "spin": 0.38, "is_the_defect's_own_atom": false}, {"atom": "O", "its_metals_(and_how_many_O_each_has)": "Ga at 1.84 Å (5 O), Zn at 1.95 Å (4 O), In at 2.15 Å (5 O)", "Bader_charge_e": -1.1, "spin": 0.3, "from_the_first_Å": 2.31, "is_the_defect's_own_atom": true}], "from_the_chosen_site_Å": 3.22, "film's_change": {"furthest_move": "Zn by 0.68 Å", "move_over_0.5_Å": "1 Zn and 1 O", "bonds_broken": "1 Zn–O"}, "atoms_within_3.5_Å_xyz": "O 0.00 0.00 0.00; Ga 1.14 0.30 -1.41; Zn -1.43 1.07 -0.78; In 0.72 0.19 2.02; O 2.25 -0.52 -0.07; O -0.86 0.03 -2.38; O -1.32 0.58 2.32; O 0.94 -1.87 1.95; Zn 1.69 -2.44 0.22; O -0.91 2.85 0.06; Zn -0.75 -1.89 -2.25; O 1.36 2.10 -1.73; O 1.54 2.15 1.75; O 0.19 -3.08 -0.96; O -3.17 1.11 0.07", "formation_energy_eV": {"r²SCAN": 0.71, "HSE06": 1.05, "DD-PBE0": 0.68, "HISS": 0.61, "HSE06, relaxed": 0.95}, "of_which_the_images'_correction_in_r²SCAN_eV": 0.11, "the_hole_as_it_relaxed_in_HSE06_directly,_with_that_method's_lengths_and_spins": {"its_anions": [{"atom": "O", "its_metals_(and_how_many_O_each_has)": "Ga at 1.85 Å (5 O), Zn at 1.97 Å (4 O), In at 2.13 Å (5 O)", "spin": 0.32}], "atoms_with_at_least_0.1_of_the_hole's_spin": [{"atom": "O", "its_metals_(and_how_many_O_each_has)": "Zn at 1.95 Å (5 O), Ga at 1.96 Å (5 O), Zn at 2.02 Å (5 O)", "spin": 0.54, "is_the_defect's_own_atom": false}, {"atom": "O", "its_metals_(and_how_many_O_each_has)": "Ga at 1.85 Å (5 O), Zn at 1.97 Å (4 O), In at 2.13 Å (5 O)", "spin": 0.32, "from_the_first_Å": 2.22, "is_the_defect's_own_atom": true}], "from_the_chosen_site_Å": 3.13, "from_the_other_charges'_forms_Å": {"0": 6.0, "−2": 0.2}, "film's_change": {"furthest_move": "Zn by 0.77 Å", "move_over_0.5_Å": "1 Zn and 1 O", "bonds_broken": "1 In–O and 1 Zn–O"}, "formation_energy_eV": {"HSE06, relaxed": 0.96}}}, {"charge": "−2", "starting_structures": "48", "it_is": "an oxide ion", "its_anions": [{"atom": "O", "its_metals_(and_how_many_O_each_has)": "Ga at 1.81 Å (4 O), Zn at 1.90 Å (4 O), In at 2.12 Å (5 O)", "Bader_charge_e": -1.28}], "from_the_chosen_site_Å": 3.22, "film's_change": {"furthest_move": "O by 0.92 Å", "move_over_0.5_Å": "1 O, 1 Zn and 1 In", "bonds_broken": "3 In–O, 1 Ga–O and 1 Zn–O", "bonds_made": "2 In–O"}, "atoms_within_3.5_Å_xyz": "O 0.00 0.00 0.00; Ga 1.23 0.31 -1.29; Zn -1.44 0.99 -0.75; In 0.69 0.20 2.00; O -1.01 -0.03 -2.39; O 2.56 -0.61 -0.34; O -1.35 0.58 2.33; O 1.04 -1.83 1.90; Zn 1.77 -2.39 0.17; O -0.91 2.86 0.07; Zn -0.69 -1.90 -2.24; O 1.43 2.11 -1.65; O 1.61 2.11 1.68; O 0.26 -3.11 -0.97; O -3.18 1.13 0.10; O 2.00 -0.31 -2.84", "its_own_atoms'_wavenumbers_cm⁻¹": [644, 590, 287], "formation_energy_eV": {"r²SCAN": -0.09, "HSE06": -0.25, "DD-PBE0": -1.02, "HISS": -1.29, "HSE06, relaxed": -0.3}, "of_which_the_images'_correction_in_r²SCAN_eV": 0.39, "to_add_for_a_free_energy_eV": {"against": "0.2 bar of O₂", "100 °C": 0.4}}], "between_the_charges'_forms_in_r²SCAN_Å": {"0 and −1": 6.0, "0 and −2": 6.1, "−1 and −2": 0.1}, "levels_from_the_conduction_edge_eV": {"(0/−2)": {"r²SCAN": -0.36, "HSE06": -0.55, "DD-PBE0": -0.93, "HISS": -1.05, "HSE06, relaxed": -0.56}, "(0/−1)": {"r²SCAN": 0.09, "HSE06": 0.21, "DD-PBE0": -0.15, "HISS": -0.21, "HSE06, relaxed": 0.13}, "(−1/−2)": {"r²SCAN": -0.81, "HSE06": -1.3, "DD-PBE0": -1.7, "HISS": -1.9, "HSE06, relaxed": -1.26}}, "those_levels_over_the_valence_edge_eV": {"(0/−2)": {"r²SCAN": 0.77, "HSE06": 1.66, "DD-PBE0": 2.14, "HISS": 2.09, "HSE06, relaxed": 1.7}, "(0/−1)": {"r²SCAN": 1.22, "HSE06": 2.41, "DD-PBE0": 2.91, "HISS": 2.94, "HSE06, relaxed": 2.4}, "(−1/−2)": {"r²SCAN": 0.32, "HSE06": 0.91, "DD-PBE0": 1.36, "HISS": 1.25, "HSE06, relaxed": 1.01}}, "correlation_energy_U,_the_second_electron's_level_less_the_first's_eV": {"r²SCAN": -0.9, "HSE06": -1.5, "DD-PBE0": -1.55, "HISS": -1.7, "HSE06, relaxed": -1.39}, "stablest_of_these_charges_at_the_conduction_edge,_before_any_hop": {"r²SCAN": "−2", "HSE06": "−2", "DD-PBE0": "−2", "HISS": "−2", "HSE06, relaxed": "−2"}, "those_methods_agree_on_it": true, "note_on_the_runs": "A run of rough relaxations has up to four, with the time of all and the steps of the longest.", "run_times": ["rough r²SCAN relaxations of a search, in our DFT code, 39 runs (168 to 169 atoms): 141 to 1,664 s each on 4 vCPUs (AMD EPYC, Intel Xeon).", "relaxations with a learned potential, and not DFT, 2 runs (169 atoms): 7 to 9 s each on one shared H100.", "r²SCAN relaxation and single point, in our DFT code, 6 runs (168 to 169 atoms): 172 to 548 s each on 8 vCPUs (AMD EPYC, Intel Xeon).", "single points in HSE06, DD-PBE0, HISS, with the search for lower states, in our DFT code, 3 runs (169 atoms): 39 to 146 s each on one H100.", "HSE06 relaxation and single point, in our DFT code, 4 runs (169 atoms): 24 to 55 s each on one H100.", "r²SCAN force constants by finite differences, in our DFT code, 3 runs (168 to 169 atoms): 180 to 343 s each on 8 vCPUs (AMD EPYC).", "the molecule O₂ in each method, in our DFT code (2 atoms): 291 s on 8 vCPUs (AMD EPYC).", "rough r²SCAN relaxations of a search, in our DFT code (168 atoms): 48 s on 8 vCPUs (AMD EPYC).", "single points in HSE06, DD-PBE0, HISS, with the search for lower states, in our DFT code (168 atoms): 76 s on one H200.", "HSE06 relaxation and single point, in our DFT code (168 atoms): 23 s on one H200.", "single points in r²SCAN, HSE06, DD-PBE0, HISS, with the search for lower states, in our DFT code (168 atoms): 124 s on one H200.", "single points in HSE06, with the search for lower states, in our DFT code (168 atoms): 43 s on one H200."]}